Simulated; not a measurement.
{"formula": "La4GeSb2", "space_group": "I-42d", "property": "relaxed structure and formation energy", "method": {"name": "r²SCAN+rVV10", "program": "dft"}, "notes": ["A learned potential took the relaxation's first steps, and DFT finished it. No distortion of lower symmetry was looked for, except any that an order of spins or orbitals brings, so the crystal may be unstable against one.", "The values with spin–orbit coupling rest on a further run, with no atom moved and the spins started along c. All the others leave it out.", "The hull is built from a list of measured and predicted phases of these elements, in the same method. Most of those were relaxed by a learned potential and then loosely by DFT, which in a few left the potential's cell as it was.", "The states at the Fermi level are averaged over about 0.1 eV.", "The formation energy is relative to double hcp La, diamond Ge and rhombohedral Sb.", "Our list of phases has no other structure of this formula, so none was compared."], "caution": "Some of these results are doubtful; see the notes after them.", "structure": {"cell": {"a": 9.523, "c": 9.704}, "sites": [["La", "16e", 0.0692, 0.1907, 0.298], ["Ge", "4a", 0, 0, 0], ["Sb", "8d", 0.3834, 0.25, 0.125]], "relaxed_in": "r²SCAN+rVV10", "before_relaxation": {"source": "a guess, made by putting other elements into another crystal's structure, and relaxing or resizing it with learned potentials", "space_group": "I-42d", "cell": {"a": 9.555, "c": 9.66}, "sites": [["La", "16e", 0.0689, 0.1885, 0.2976], ["Ge", "4a", 0, 0, 0], ["Sb", "8d", 0.3791, 0.25, 0.125]]}}, "values": {"formation_energy_eV_per_atom": -1.215, "energy_above_hull_meV_per_atom": 7, "cohesive_energy_eV_per_atom": 5.01, "band_gap_eV": 0.0, "states_at_fermi_level_per_eV_per_atom": 0.93, "unenhanced_sommerfeld_coefficient_mJ_per_K2_per_mol_of_atoms": 2.18, "density_g_per_cm3": 6.58, "volume_Å3_per_atom": 31.43, "magnetic_order": "ferromagnetic", "kind_of_order_is_decided_in_this_method": false, "net_moment_μB_per_formula_unit": 1.39, "formation_energy_with_spin_orbit_eV_per_atom": -1.218, "band_gap_with_spin_orbit_eV": 0.0, "states_at_fermi_level_with_spin_orbit_per_eV_per_atom": 0.92, "dimensions_of_bonding": 3, "is_polar": false, "nearest_neighbours_Å": {"La–Ge": 3.05, "La–Sb": 3.21}, "neighbours": {"La": "2 Ge at 3.05 and 3.48 Å, 4 Sb (1 at 3.21, 1 at 3.25 and 2 at 3.48 Å) and 3 La (1 at 3.54, 1 at 3.75 and 1 at 3.86 Å)", "Ge": "8 La (4 at 3.05 and 4 at 3.48 Å)", "Sb": "8 La (2 at 3.21, 2 at 3.25 and 4 at 3.48 Å)"}, "lowest_mixture_of_other_formulas": [{"formula": "La5GeSb2", "space_group": "Pnma", "share_of_atoms": 0.457, "formation_energy_eV_per_atom": -1.107, "structure_is_by_analogy": true}, {"formula": "LaSb", "space_group": "Fm-3m", "share_of_atoms": 0.343, "formation_energy_eV_per_atom": -1.52, "structure_is_from": "the Materials Project"}, {"formula": "La4Ge3", "space_group": "I-43d", "share_of_atoms": 0.2, "formation_energy_eV_per_atom": -0.979, "structure_is_by_analogy": true}], "energy_above_that_mixture_meV_per_atom": 7}, "notes_on_the_results": {"notes": ["The relaxed crystal is itself among the listed phases, one built by analogy with a form of La₄SnSb₂.", "The magnetic order is undecided, since the lowest states are too close to rank with confidence. DFT often gives a metal weak moments that the real one lacks, so this one's may not be real."], "on_the_method": {"known_error": "On compounds with a large volume per atom in our tests, it missed measured formation enthalpies by 0.06 eV per atom and volumes by 1.7% on average. Its competing phases and elements may have used any of our builds. Put on one zero, their energies agreed within 0.13 meV per atom in nine of ten, but about one magnetic run in fifty ended in another state."}}, "run_times": {"relaxation_and_ground_state": ["The learned potential PET-MAD, first guess at the structure, which DFT may not use (14 atoms): 11 s on 4 vCPUs (AMD EPYC).", "r²SCAN+rVV10 single point, 2 runs (14 atoms): 24 s (5×5×5 k-mesh, light settings) and 33 s (3×3×3 k-mesh, spin-polarised) on 4 vCPUs (AMD EPYC).", "r²SCAN+rVV10 single point, 8 runs (14 atoms): from 17 s (6×6×6 k-mesh) to 47 s (5×5×5 k-mesh, spin-polarised, light settings) on 16 vCPUs (AMD EPYC), summing to 4.0 min.", "r²SCAN+rVV10 relaxation, 2 runs (14 atoms): 36 s (6×6×6 k-mesh, 5 steps) and 54 s (5×5×5 k-mesh, spin-polarised, 4 steps) on 16 vCPUs (AMD EPYC).", "r²SCAN+rVV10 single point with band energies (14 atoms, 6×6×6 k-mesh, bands at 59 k-points, spin-polarised): 50 s on 16 vCPUs (AMD EPYC).", "r²SCAN+rVV10 single point with density of states (14 atoms, 45 k-points, 360-point k-mesh for the density of states, spin-polarised): 38 s on 16 vCPUs (AMD EPYC).", "r²SCAN+rVV10+SOC single point with density of states (14 atoms, 45 k-points, 360-point k-mesh for the density of states): 1.7 min on 16 vCPUs (AMD EPYC).", "Together these used 2.4 vCPU-hours."]}}